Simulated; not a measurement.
{"step": "C2* → 2 C*", "face": "tetragonal MoSi₂(112)", "about": "Part of a network of reactions for the thermal atomic layer deposition of MoSi2 on itself. The slab was cut from the crystal at rev-vdW-DF2's lattice (a = 3.215, c = 7.867 Å), and is 8.3 Å thick, with its lowest 57% of atoms held and Si outermost. In rev-vdW-DF2 it had the lowest surface energy of 19 endings of 9 low-index faces that aren't polar, each in its smallest cell, at chemical potentials midway between those of the film's equilibria with its two neighbouring solids. In rev-vdW-DF2's tests of this slab with Cl, CO and an adatom, a finer k-mesh than the energies' moved an energy of adsorption by up to 0.02 eV (1.8%), a wider cell (where the site was the same) by 0.03 eV (2.3%), and more held layers by 0.09 eV (7.4%), where the percentages are of those energies' mean size. Its outer atoms shift off their symmetric places, in patterns that lie within 0.02 eV a cell of one another. The film is taken to be this form of the crystal, though it may grow in another, or be amorphous.", "method": "Plane-wave PAW DFT in our DFT code. rev-vdW-DF2 made the structures and vibrations, from starts that learned potentials proposed, and r²SCAN+rVV10, optB88-vdW and RPBE are single points on those structures. optB88-vdW is close kin to rev-vdW-DF2, so their agreement shows little, and RPBE has no dispersion, so it binds large fragments too weakly. A star marks what is adsorbed. Each fragment is alone in its cell on a clean face, where a film that grows is crowded and rough. Energies are electronic, with no zero-point energy unless they say so. The slab is Mo24Si60, with its lowest 48 atoms held, in a cell of 1.24 nm² by 22.5 Å, with a dipole correction. Its k-mesh is 2×2 shifted for structures and 3×3 for energies, which are extrapolated from a Gaussian smearing of 0.2 eV. Each energy had a search for lower electronic states. rev-vdW-DF2's also tested for a magnet, and the other methods have spin only where it found one. Wavenumbers are with the slab held still, so by the reduced mass the stretch of a bond to one of its atoms is too low, by up to about half where that atom is much the lighter. Reactants and products are each at their lowest found, and apart, from runs that aren't among those timed here. Atoms count as bonded within 1.22 times the sum of their covalent radii plus 0.1 Å, and hollows of different stacking aren't told apart.", "search": "The learned potential PET-MAD began 18 scans and 40 guesses with the bonds half made, and refined the lowest, which it also tried at 24 other places. Another learned potential climbed from 32 copies of the lowest tops. DFT tried 4 of the lowest paths, and a lower one may exist. Moves between sites and conformers are taken to be faster than the step. One calculator jumped between all these structures, which is the likely cause of any warning on its trajectory's energy.", "known_errors": ["Against 15 barriers of small molecules on Ru, Rh, Ir and NiAl, derived from measurements (three are those of functionals that match molecular beams, one of them RPBE), the mean absolute error was 0.41 eV (46% of the mean size) in rev-vdW-DF2, 0.50 (55%) in r²SCAN+rVV10, 0.35 (39%) in optB88-vdW and 0.16 (18%) in RPBE. On average rev-vdW-DF2 put the 7 from the gas 0.56 eV (77%) too low, the 5 splittings on the surface 0.29 eV (31%) too low and the 3 recombinations 0.28 eV (22%) too high. In rev-vdW-DF2, 29 differences between them of over 0.2 eV (0.87 on average) were 58% off, and 86% had the right sign. So rev-vdW-DF2 missed our pass mark (0.2 eV and 25%, with differences under 50% off and 85% right in sign). RPBE met it. Trends between faces are barely tested. No measured case had a halogen, a precursor or a large ligand, or was on Mo or a silicide.", "No measured case had B, Si, P, a bare cluster or a C–C scission, and the error in an energy of formation grows with each atom.", "A random 162 steps were searched again on PET-MAD alone, about three times as hard and from another seed. In rev-vdW-DF2 its top was over 0.1 eV lower (about 14% of a typical barrier) in 24, and that much higher in 11. Only 10 of the lower ones were converged saddles that lead to the products, and those were at most 0.5 eV lower.", "As a test of the program alone, VASP made r²SCAN+rVV10 single points on the same structures for 1099 steps of smaller fragments without spin. Its barriers differed from our DFT code's by a mean 0.004 eV (0.6% of their mean size), and by at most 0.03."], "outcome": "The top is a saddle that was converged on DFT's forces, with a negative curvature along its mode. DFT relaxations from its two sides gave the structures before and after it. Those could stop at 0.05 eV/Å, so either may be a shelf and no true minimum.", "top_above_the_reactants_eV": {"rev-vdW-DF2": 2.01, "r²SCAN+rVV10": 2.12, "optB88-vdW": 1.98, "RPBE": 2.08, "range": "0.14 eV, 7% of their mean size (0.14 eV without RPBE)"}, "reaction_energy_eV": {"rev-vdW-DF2": 0.5, "r²SCAN+rVV10": 0.55, "optB88-vdW": 0.42, "RPBE": 0.57, "range": "0.15 eV, 29% of their mean size (0.13 eV without RPBE)", "signs": "agree"}, "rates": {"about": "By transition-state theory, at kT/h over the highest in free energy of the top and the two sides, with no tunnelling, diffusion or count of equivalent paths. Where two fragments meet, a constant is per site, and is to be multiplied by both coverages. The adsorbate's atoms vibrate harmonically on a rigid slab, with imaginary modes and those under 50 cm⁻¹ raised to that, which understates the entropy of what is loosely bound.", "°C": [200, 300, 400], "forward": {"rev-vdW-DF2_zero_point_change_to_the_top_eV": -0.06, "rev-vdW-DF2_prefactor_over_the_top_at_300_°C_per_s": "9.9e+12", "log10_rate_constant_per_s": {"rev-vdW-DF2": [-7.8, -4.1, -1.5], "r²SCAN+rVV10": [-9.0, -5.1, -2.4], "optB88-vdW": [-7.4, -3.8, -1.3], "RPBE": [-8.5, -4.7, -2.0], "range": [1.6, 1.3, 1.1], "range_without_RPBE": [1.6, 1.3, 1.1]}}, "backward": {"rev-vdW-DF2_zero_point_change_to_the_top_eV": -0.06, "rev-vdW-DF2_prefactor_over_the_top_at_300_°C_per_s": "1.4e+13", "log10_rate_constant_per_s": {"rev-vdW-DF2": [-2.4, 0.4, 2.3], "r²SCAN+rVV10": [-3.0, -0.2, 1.9], "optB88-vdW": [-2.8, 0.0, 2.0], "RPBE": [-2.4, 0.4, 2.3], "range": [0.6, 0.6, 0.4], "range_without_RPBE": [0.6, 0.6, 0.4]}}}, "in_rev-vdW-DF2": {"apart": {"C2*": "C to 1 Mo and 2 Si; C to 1 Mo and 1 Si", "C*": "C to 1 Mo and 2 Si"}, "along_the_path": {"before": {"eV_against_the_top_on_the_structures_mesh": -0.63, "parting_C1–C2_Å": 1.42, "bonded": "C to 1 Mo and 2 Si (×2)"}, "top": {"eV_against_the_top_on_the_structures_mesh": 0.0, "parting_C1–C2_Å": 1.92, "bonded": "C to 1 Mo and 2 Si (×2)"}, "after": {"eV_against_the_top_on_the_structures_mesh": -0.52, "parting_C1–C2_Å": 2.51, "bonded": "C to 1 Mo and 2 Si (×2)"}}, "at_the_top": {"bonds_to_the_slab_Å": {"C1–Si(s)": [1.81, 1.81], "C1–Mo(s)": [2.21], "C2–Si(s)": [1.81, 1.81], "C2–Mo(s)": [2.23]}, "own_bonds_Å": {"C1–C2": 1.92}, "bader_charge_e": -3.34, "bader_charges_e": {"C1": -1.67, "C2": -1.67}, "work_function_eV": {"clean": 4.58, "with_it": 4.74}, "d_band_centre_of_the_bonded_atoms_when_clean_eV": -0.28, "largest_move_of_a_slab_atom_Å": 0.5, "wavenumbers_cm-1": "221i 237 430 444 691 702", "structure_Å": "C1 0.00 0.00 0.59; C2 -1.37 1.35 0.60; Mo(s) -1.43 -0.10 -1.10; Si(s) 0.98 -1.18 -0.37; Si(s) 0.37 1.75 0.30; Si(s) -2.54 2.35 -0.36"}}, "doubts": ["Some of these results are doubtful; see the notes after them."], "notes_on_the_results": {"doubts": ["C* moves distant atoms of the slab by up to 0.43 Å, so its energy may include a change of the face itself.", "The top moves distant atoms of the slab by up to 0.46 Å, so its energy may include a change of the face itself."]}, "run_times": ["a search for a fragment's poses with the learned potential PET-MAD (86 atoms): 227 s on 16 vCPUs (AMD EPYC).", "a search for a step's saddles with the learned potential PET-MAD (86 atoms): 390 s on 16 vCPUs (AMD EPYC).", "rev-vdW-DF2 search for a saddle and its ends in our DFT code, with the learned potential PET-MAD choosing the steps, 2 runs (86 atoms): 527 to 749 s each on 16 vCPUs (AMD EPYC).", "rev-vdW-DF2 relaxation of a slab in our DFT code (84 atoms): 23 s on 16 vCPUs (AMD EPYC).", "rev-vdW-DF2 single point on a slab in our DFT code, with a search for lower electronic states, 3 runs (84 to 86 atoms): 14 to 214 s each on 16 vCPUs (AMD EPYC).", "r²SCAN+rVV10 single point on a slab in our DFT code, with a search for lower electronic states, 2 runs (84 to 86 atoms): 67 to 102 s each on 16 vCPUs (AMD EPYC).", "optB88-vdW single point on a slab in our DFT code, with a search for lower electronic states, 2 runs (84 to 86 atoms): 36 to 43 s each on 16 vCPUs (AMD EPYC).", "RPBE single point on a slab in our DFT code, with a search for lower electronic states, 2 runs (84 to 86 atoms): 15 to 39 s each on 16 vCPUs (AMD EPYC).", "searches for saddles and their ends with a learned potential, and not DFT (86 atoms): 14 s on one shared H100.", "rev-vdW-DF2 force constants of an adsorbate by finite differences in our DFT code (86 atoms): 167 s on 16 vCPUs (AMD EPYC)."]}